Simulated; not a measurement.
{"formula": "AgBiSe3", "space_group": "Cmcm", "property": "band gap", "method": {"name": "HSE06, without phonons or spin–orbit coupling, but for the values that name the coupling", "program": "dft", "known_error": "In our tests HSE06 closed several narrow gaps, of up to 0.3 eV, and an optical one of 0.75 eV. A zero can also be false where the real crystal has a lower symmetry."}, "notes": ["The calculation keeps the crystal's symmetry, so it could miss a gap that needs orbitals or charges to order, or atoms to pair.", "The remaining notes are on the crystal's structure and ground state.", "r²SCAN+rVV10 puts Cu's and Ag's filled d levels too high, so such a compound's gap is typically 0.6 to 1.1 eV too narrow, and can close."], "values": {"band_gap_eV": 0.0, "band_gap_with_spin_orbit_eV": 0.0}, "structure": {"cell": {"a": 4.119, "b": 14.316, "c": 8.6}, "sites": [["Ag", "4a", 0, 0, 0], ["Bi", "4c", 0, 0.2591, 0.25], ["Se", "4c", 0, 0.8956, 0.25], ["Se", "8f", 0, 0.3763, 0.61]], "relaxed_in": "r²SCAN+rVV10", "starting_structure": "a calculated one from the Alexandria database"}, "ground_state": {"method": "r²SCAN+rVV10", "program": "dft", "energy_above_hull_meV_per_atom": 104, "band_gap_eV": 0.0, "band_gap_with_spin_orbit_eV": 0.0, "magnetic_order": "none"}, "notes_on_the_results": {"notes": ["The bands touch, cross or nearly do, so any gap is under 0.05 eV.", "The band edges aren't followed once the gap has closed, so how far the bands overlap or have crossed is unknown.", "When HSE06 is made self-consistent with spin–orbit coupling, any gap is still under 0.05 eV.", "The remaining notes are on the crystal's structure and ground state.", "The crystal's relaxation began in space group P2_1/m with 10 atoms in the primitive cell, and ended within 0.03 Å of the higher symmetry of space group Cmcm.", "Spin–orbit coupling takes the ground state's density of states at the Fermi level from 0.07 to 0.11 per eV per atom."]}, "run_times": {"this_property": ["HSE06 single point with band energies, 3 runs (10 atoms, 72 k-points): from 39 s (bands at 10 k-points) to 53 s (bands at 11 k-points) on 16 vCPUs (AMD EPYC), summing to 2.2 min.", "HSE06 single point (10 atoms, 72 k-points): 28 s on 16 vCPUs (AMD EPYC).", "HSE06+SOC single point with band energies (10 atoms, 72 k-points, bands at 4 k-points): 3.4 min on 32 vCPUs (AMD EPYC).", "Together these used 2.5 vCPU-hours."]}}